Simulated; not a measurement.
{"formula": "Tl4PuO5", "space_group": "I4/m", "property": "Bader charges", "method": {"name": "r²SCAN+U (U = 1 eV on Pu), with Bader's analysis of the density", "program": "our DFT code", "known_error": "In our tests on over 100 crystals, our DFT code's and VASP's mean charges of an element differed by 0.01 e in the median, and by about 0.3 e at most, in perchlorates, where our DFT code's match a calculation with all the electrons."}, "notes": ["Sites are numbered by element in the order of the structure's list, and are given only where an element's atoms differ by 0.05 e or more.", "A Bader charge is not an oxidation state: in a salt it's usually smaller, and in an alloy it also counts how the atoms share the space.", "Our own script averages the atoms' charges, and gives any maximum of the density on a bond between two like atoms of a non-metal or metalloid to those atoms.", "The values leave out spin–orbit coupling.", "The remaining notes are on the crystal's structure and ground state.", "r²SCAN+U can choose the wrong magnetic order, or give one to a crystal that really has none."], "caution": "The crystal's structure or ground state is in some doubt; see the notes after the results.", "values": {"mean_charges_e": {"Tl": 0.71, "Pu": 2.64, "O": -1.09}, "charges_of_unlike_sites_e": {"O1": -1.19, "O2": -1.07}, "mean_basin_volumes_Å3": {"Tl": 27.3, "Pu": 13.7, "O": 13.9}}, "structure": {"cell": {"a": 9.263, "c": 4.486}, "sites": [["Tl", "8h", 0.2018, 0.4168, 0], ["Pu", "2a", 0, 0, 0], ["O", "2b", 0, 0, 0.5], ["O", "8h", 0.1443, 0.8379, 0]], "relaxed_in": "r²SCAN+U (U = 1 eV on Pu)", "starting_structure": "a calculated one from the Alexandria database"}, "ground_state": {"method": "r²SCAN+U", "program": "our DFT code", "energy_above_hull_meV_per_atom": 91, "magnetic_order": "antiferromagnetic"}, "notes_on_the_results": {"notes": ["The remaining notes are on the crystal's structure and ground state.", "The ground state's moments on plutonium are the spins alone, without the orbital moments that spin–orbit coupling brings. The real moments on plutonium, and their order, may be quite different, or they may vanish.", "An order of the f orbitals strains the crystal by up to 0.4% and shifts atoms by up to 0.01 Å, which is averaged out in the structure that is given."]}, "run_times": {"this_property": ["Our DFT code, r²SCAN+U single point with Bader charges (20 atoms, 96 k-points, spin-polarised): 65 s on 16 vCPUs (Intel Xeon)."]}}